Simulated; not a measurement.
{"fragment": "SiH3SiH2", "formula": "Si2H5", "covered_by": "Si*, 12 in the cell, or 7.6 a nm²", "face": "IrSi(011)", "about": "Part of a network of reactions for the thermal atomic layer deposition of IrSi on itself. The slab was cut from the crystal at rev-vdW-DF2's lattice (a = 5.556, b = 3.295, c = 6.265 Å), and is 7.4 Å thick, with its lowest 50% of atoms held and Si outermost. In rev-vdW-DF2 it had the lowest surface energy, by only 1 to 3%, of 38 endings of 9 low-index faces that aren't polar, each in its smallest cell, at chemical potentials midway between those of the film's equilibria with its two neighbouring solids. In rev-vdW-DF2's tests of this slab with Cl, CO and an adatom, a finer k-mesh than the energies' moved an energy of adsorption by up to 0.03 eV (1.6%), and more held layers by 0.07 eV (4.1%), where the percentages are of those energies' mean size.", "method": "Plane-wave PAW DFT in our DFT code. rev-vdW-DF2 made the structures and vibrations, from starts that learned potentials proposed, and r²SCAN+rVV10, optB88-vdW and RPBE are single points on those structures. optB88-vdW is close kin to rev-vdW-DF2, so their agreement shows little. RPBE has no dispersion, so it binds large fragments too weakly, to the slab and to each other. A star marks what is adsorbed. Energies are electronic, with no zero-point energy unless they say so. PET-MAD ran with D3 dispersion. The slab is Ir48Si48, with its lowest 48 atoms held, in a cell of 1.57 nm² by 27.5 Å, with a dipole correction. Its k-mesh is 2×2 shifted for structures and 2×2 shifted for energies, which are extrapolated from a Gaussian smearing of 0.2 eV. Each energy had a search for lower electronic states. rev-vdW-DF2's also tested for a magnet, and the other methods have spin only where it found one. In a bond or a structure the slab's atoms are marked (s) and the layer's (l), and z is from the slab's highest atom under the layer alone. Atoms count as bonded within 1.22 times the sum of their covalent radii plus 0.1 Å, and hollows of different stacking aren't told apart. Wavenumbers are with the slab held still, so by the reduced mass the stretch of a bond to one of its atoms is too low, by up to about half where that atom is much the lighter. The layer is held still too, so the stretch of a heavy atom's bond to one of its light atoms can be several times too low. The layer serves as the surface. Its atoms stay near their places in the lowest arrangement found in which all touch the slab, and none of the slab's moves by over about 1.8 Å. Each energy is taken against that layer alone. Whatever the equation names is added to the whole layer. Whether such a layer would form, or last at a process's temperature, isn't tested here.", "the_layer_alone_in_rev-vdW-DF2": {"copies_by_their_bonds": {"Si to 2 Ir and 1 Si": 8, "Si to 2 Ir": 4}, "contacts_of_bonding_length_between_copies": {"Si–Si": 12}}, "known_errors": ["Against 9 binding energies of H, O and small molecules on Ru, Rh and Ir, derived from measurements, the mean absolute error was 0.33 eV (29% of the mean size) in rev-vdW-DF2, 0.49 (43%) in r²SCAN+rVV10, 0.33 (29%) in optB88-vdW and 0.29 (25%) in RPBE. In rev-vdW-DF2, all of them were too strong. RPBE's error is mostly that of NH₃ and two alkanes, which it binds too weakly or not at all. In rev-vdW-DF2, 7 differences between them of over 0.2 eV (0.61 on average) were 25% off, and 100% had the right sign. So rev-vdW-DF2 missed our pass mark (0.2 eV and 25%, with differences under 50% off and 85% right in sign). Trends between faces are barely tested. No measured case had a halogen, a precursor or a large ligand, or was on Mo or a compound.", "That check is of clean faces. Among spectators only two values were checked, water's binding among O on Ru and CO's barrier to burning among O on Rh (with 0.44 of a layer, against the measured 0.5), and the mean absolute error was 0.18 eV (20% of the mean size) in rev-vdW-DF2, 0.33 (37%) in r²SCAN+rVV10, 0.18 (21%) in optB88-vdW and 0.27 (30%) in RPBE. These are too few for a pass.", "A lower arrangement may exist. A fragment that is no step's reactant has seldom had such a start.", "Of 161 random states and tops on covered faces, a search twice as long from another seed found one lower by over 0.1 eV for 29 (18%), by 1.12 eV at most, and only a higher one for 25. It found one for 1 of the 2 that had none.", "In 14 random cases with no spin in the narrower cells, VASP's r²SCAN+rVV10 gave the saddles' heights over their two ends within 0.008 eV of this program's on average (1.0% of their mean size), and 0.04 eV at worst."], "search": "The learned potential PET-MAD relaxed 40 starts, and then 16 changes to the lowest. Another learned potential relaxed the lowest again, with more starts. DFT relaxed 5 of the proposed structures.", "reaction": "2 SiH4(g) → SiH3SiH2* + 1.5 H2(g)", "its_energy_eV": {"covered": {"rev-vdW-DF2": -0.86, "r²SCAN+rVV10": -0.98, "optB88-vdW": -0.88, "RPBE": -0.19, "range": "0.79 eV, 109% of their mean size (0.12 eV without RPBE)", "signs": "agree"}}, "in_rev-vdW-DF2": {"bonded": "Si to 1 Si", "bonded_on_the_clean_face": "Si to 2 Ir; Si to 1 Ir and 1 Si; H to 1 Si", "bonds_to_the_slab_Å": {"Si1–Si(l)": [2.35]}, "own_bonds_Å": {"Si1–H2": 1.5, "Si1–H3": 1.5, "Si1–Si4": 2.36, "Si4–H5": 1.5, "Si4–H6": 1.5, "Si4–H7": 1.49}, "bader_charge_e": 0.1, "bader_charges_e": {"Si1": 1.35, "H2": -0.64, "H3": -0.64, "Si4": 1.96, "H5": -0.65, "H6": -0.65, "H7": -0.65}, "work_function_eV": {"the_layer_alone": 4.72, "with_it": 4.64}, "wavenumbers_cm-1": "50 57 100 112 155 280 388 415 485 501 609 649 836 892 895 909 2091 2109 2121 2137 2152", "structure_Å": "Si1 0.00 0.00 3.16; H2 -0.18 1.48 3.29; H3 -1.00 -0.66 4.07; Si4 2.17 -0.74 3.71; H5 2.65 -1.67 2.64; H6 2.17 -1.47 5.02; H7 3.12 0.41 3.80; Si(l) -0.50 -0.85 1.03"}, "run_times": ["a search for a fragment's layers with the learned potential PET-MAD (132 atoms): 5,184 s on 16 vCPUs (AMD EPYC).", "anneals by molecular dynamics, and relaxations with a learned potential, and not DFT (108 atoms): 85 s on one shared H100.", "relaxations with a learned potential, and not DFT, 2 runs (108 to 115 atoms): 2 to 8 s each on one shared H100.", "rev-vdW-DF2 relaxation of a slab in our DFT code, 10 runs (108 to 115 atoms): 117 to 1,133 s each on 16 vCPUs (AMD EPYC, Intel Xeon).", "rev-vdW-DF2 single point on a slab in our DFT code, with a search for lower electronic states, 4 runs (108 to 115 atoms): 28 to 1,047 s each on 16 vCPUs (AMD EPYC, Intel Xeon).", "a search for a fragment's poses with the learned potential PET-MAD (115 atoms): 281 s on 16 vCPUs (AMD EPYC).", "r²SCAN+rVV10 single point on a slab in our DFT code, with a search for lower electronic states, 2 runs (108 to 115 atoms): 169 to 235 s each on 16 vCPUs (AMD EPYC).", "optB88-vdW single point on a slab in our DFT code, with a search for lower electronic states, 2 runs (108 to 115 atoms): 53 to 82 s each on 16 vCPUs (AMD EPYC, Intel Xeon).", "RPBE single point on a slab in our DFT code, with a search for lower electronic states, 2 runs (108 to 115 atoms): 29 to 39 s each on 16 vCPUs (AMD EPYC, Intel Xeon).", "rev-vdW-DF2 force constants of an adsorbate by finite differences in our DFT code, 2 runs (115 atoms): 594 to 1,711 s each on 16 vCPUs (Intel Xeon)."]}